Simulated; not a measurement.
{"formula": "GeSi2As4", "space_group": "I-42m", "property": "lattice thermal conductivity", "of": {"temperature_K": 600}, "method": {"name": "the phonons' Boltzmann equation with three-phonon, four-phonon and isotope scattering, and wave-like tunnelling between branches, on forces from r²SCAN", "program": "The DFT code, phono3py 4.13 and FourPhonon 1.3, with our own scripts for the force constants", "known_error": "In our test of r²SCAN near 300 K on 44 crystals that are bonded in three dimensions, it lay typically 13% above single crystals' measured values and 50% above polycrystals', and one in ten was off by a factor of 2."}, "notes": ["Ge and Si are ordered here on sites with like surroundings, over which a real sample may mix them at random. The conductivity is the ordered model's. Scattering by disorder is left out, so the disordered alloy's may be several times lower, above all where it mixes unlike masses.", "The conductivity is a mean over directions, for the perfect lattice as it is at 0 K, whether or not that survives to this temperature.", "The force constants were fitted to the forces in 148 randomly displaced supercells, with Born charges found by perturbation theory with r²SCAN.", "The strongest bonds set the cubic forces' share, which says little of a loosely held atom.", "The carriers' medians are weighted by the heat that each mode carries, and that of the free path needn't be the product of the other two. These medians follow whichever modes still carry the heat, so more scattering can raise them.", "Branches are counted from the lowest at each wavevector.", "The phonons' mesh has 1,690 wavevectors, and a listed mode's share of the heat is that of all its equivalent wavevectors together. The modes nearest Γ also stand for the longer waves that the mesh misses, so their shares, and those of the lowest frequencies, depend on the mesh.", "Tunnelling between branches is in the conductivity, and is left out of the shares of the heat and of the medians.", "The grains' walls are taken to scatter every phonon. The values by axis within one grain include tunnelling.", "Wavevectors q are in the reciprocal axes of the conventional cell."], "caution": "The crystal's structure or ground state is in some doubt; see the notes after the results.", "values": {"conductivity_W_per_m_K": 7.1, "conductivity_by_axis_W_per_m_K": {"a": 7.4, "b": 7.4, "c": 6.6}, "isotopically_pure_conductivity_W_per_m_K": 7.2, "conductivity_in_100_nm_grains_W_per_m_K": 4.5, "conductivity_by_axis_within_one_100_nm_grain_W_per_m_K": {"a": 4.8, "b": 4.8, "c": 3.9}, "frequency_below_which_heat_is_carried_in_100_nm_grains_cm-1": {"50%": 72, "90%": 133}, "percent_of_heat_by_the_lowest_three_branches_in_100_nm_grains": 61, "lattice_thermal_diffusivity_mm2_per_s": 4.0, "isochoric_heat_capacity_MJ_per_m3_K": 1.8, "heat_carriers": {"median_free_path_nm": 43, "median_speed_km_per_s": 2.3, "median_lifetime_ps": 19, "percent_of_heat_capacity_that_carries_half_the_heat": 1.8}, "frequency_below_which_heat_is_carried_cm-1": {"50%": 56, "90%": 121}, "percent_of_heat_by_frequency_cm-1": {"0 to 20": 8, "20 to 40": 22, "40 to 60": 25, "60 to 80": 12, "80 to 100": 11, "100 to 120": 11, "120 to 140": 5, "140 to 160": 1, "over 160": 5}, "percent_of_heat_by_branch": {"1": 25, "2": 21, "3": 27, "4": 5, "5": 5, "6": 6, "7 to 21": 12}, "modes_that_carry_the_most_heat": [{"branch": 3, "at": "q = (1/13, 0, 0)", "equivalent_wavevectors": 4, "frequency_cm-1": 22, "speed_km_per_s": 4.5, "lifetime_ps": 140, "percent_of_heat": 3.9}, {"branch": 1, "at": "q = (1/13, 0, 1/5)", "equivalent_wavevectors": 8, "frequency_cm-1": 20, "speed_km_per_s": 2.5, "lifetime_ps": 140, "percent_of_heat": 2.7}, {"branch": 3, "at": "q = (1/13, 0, 1/5)", "equivalent_wavevectors": 8, "frequency_cm-1": 37, "speed_km_per_s": 4.4, "lifetime_ps": 41, "percent_of_heat": 2.4}, {"branch": 3, "at": "q = (0, 0, 1/5)", "equivalent_wavevectors": 2, "frequency_cm-1": 28, "speed_km_per_s": 4.5, "lifetime_ps": 100, "percent_of_heat": 2.0}, {"branch": 1, "at": "q = (1/13, 0, 0)", "equivalent_wavevectors": 4, "frequency_cm-1": 15, "speed_km_per_s": 3.0, "lifetime_ps": 120, "percent_of_heat": 1.7}, {"branch": 3, "at": "q = (1/13, 1/13, 1/5)", "equivalent_wavevectors": 8, "frequency_cm-1": 45, "speed_km_per_s": 4.7, "lifetime_ps": 28, "percent_of_heat": 1.5}, {"branch": 3, "at": "q = (2/13, 1/13, 1/5)", "equivalent_wavevectors": 16, "frequency_cm-1": 58, "speed_km_per_s": 4.1, "lifetime_ps": 19, "percent_of_heat": 1.4}, {"branch": 2, "at": "q = (1/13, 0, 0)", "equivalent_wavevectors": 4, "frequency_cm-1": 16, "speed_km_per_s": 3.3, "lifetime_ps": 86, "percent_of_heat": 1.3}], "heat_capacity_weighted_anharmonic_linewidth_percent_of_frequency": 1.2, "cubic_forces_at_classical_thermal_displacements_percent_of_harmonic": 22, "four_phonon_percent_of_heat_carrying_phonons_scattering": 11, "tunnelling_percent_of_conductivity": 2}, "structure": {"cell": {"a": 5.351, "c": 10.92}, "sites": [["Ge", "2a", 0, 0, 0], ["Si", "4d", 0, 0.5, 0.25], ["As", "8i", 0.2219, 0.2219, 0.3837]], "relaxed_in": "r²SCAN", "starting_structure": "a calculated one from the Alexandria database"}, "ground_state": {"method": "r²SCAN", "program": "dft", "energy_above_hull_meV_per_atom": 70, "magnetic_order": "none"}, "notes_on_the_results": {"notes": ["The conductivity would be 13% higher without four-phonon scattering, and unchanged in the relaxation-time approximation.", "Our own correction for the longest sound waves, which phono3py's mesh samples poorly, gives 9% of the conductivity.", "By the fitted force constants, the lowest optical mode at Γ is 97 cm⁻¹, moving the atoms mostly perpendicular to c, with 72% of its kinetic energy on As, 17% on Ge and 11% on Si; and the lowest mode of the waves that double the cell, at q = (1/2, 1/2, 0), is 49 cm⁻¹, with 66% of its kinetic energy on As and 26% on Ge. A mode can be low because its atoms are heavy, so these shares needn't show which atom is held most loosely.", "A separate calculation of its harmonic spectrum, by frozen waves, found no imaginary mode at its own wavevectors.", "The remaining notes are on the crystal's structure and ground state.", "In r²SCAN, a gap as narrow as this crystal's is often half the real one, or less."]}, "run_times": {"this_property": ["Drawing of randomly displaced supercells: 1 s on 4 vCPUs (Intel Xeon).", "r²SCAN single point, 152 runs: from 6 s (21 atoms, 32 k-points) to 66 s (28 atoms, 36 k-points) on 16 vCPUs, summing to 42 min.", "r²SCAN DFPT permittivity and Born charges with their ground state (7 atoms, 245 k-points, further k-points of its own for the field's response): 36 s on 16 vCPUs (AMD EPYC).", "phono3py and FourPhonon, phonon Boltzmann transport with three-phonon scattering and randomly sampled four-phonon processes, after a fit of force constants to given forces (7 atoms, 1,690 three-phonon q-points): 3.9 min on 16 vCPUs (Intel Xeon).", "Together these used 12 vCPU-hours."]}}